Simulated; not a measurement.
{"formula": "K2O", "space_group": "Fm-3m", "property": "relaxed structure and ground state", "method": {"name": "vdW-DF-cx", "program": "VASP 6.6.1", "in_general": "The crystal is relaxed with density functional theory in VASP, a plane-wave PAW code, using vdW-DF-cx, a nonlocal van der Waals functional, with spin. DFT starts from a learned potential's guess (PET-MAD or PET-OMat) where that lies near the starting structure, and from the starting structure too where the guess goes far. A few collinear magnetic orders are tried wherever a moment survives, and the relaxation keeps the starting symmetry unless such an order lowers it. All this is at 0 K, for perfectly ordered crystals, without zero-point energy, spin–orbit coupling or a Hubbard U. VASP gives the energies, forces and stresses, and our own optimiser moves the atoms and the cell, with the stress corrected for the finite cutoff."}, "structure": {"cell": {"a": 6.363}, "sites": [["K", "8c", 0.25, 0.25, 0.25], ["O", "4a", 0, 0, 0]], "relaxed_in": "vdW-DF-cx", "starting_structure": "a measured one from the Crystallography Open Database", "before_relaxation": {"space_group": "Fm-3m", "cell": {"a": 6.436}, "sites": [["K", "8c", 0.25, 0.25, 0.25], ["O", "4a", 0, 0, 0]]}}, "values": {"volume_Å3_per_atom": 21.47, "density_g_per_cm3": 2.43, "formation_energy_eV_per_atom": -1.129, "band_gap_eV": 1.95, "least_direct_gap_eV": 2.47, "magnetic_order": "none"}, "measured": ["Measured at an unlisted temperature: a = 6.436 Å (Zintl et al., Zeitschrift für Elektrochemie und angewandte physikalische Chemie 40, 588, 1934; COD 1010878). Cells that old were often given in kX units, and so may be 0.2% too short. The relaxed volume is 3.4% smaller."], "notes_on_the_results": {"notes": ["Relaxed K₂O: space group Fm-3m, 3 atoms in the primitive cell, 21.47 Å³ per atom, 2.43 g/cm³", "Neighbours: K has 4 O at 2.76 Å [KO₄ tetrahedron]. O has 8 K at 2.76 Å [OK₈ cube]. The shortest K–K distance is 3.18 Å.", "Formation energy: −1.129 eV per atom, from bcc K (space group Im-3m) and O₂ molecules.", "Magnetism: no moments survive from a start with parallel spins.", "Band gap (vdW-DF-cx): 1.95 eV, indirect, from X to Γ. The least direct gap is 2.47 eV, at Γ."]}, "run_times": {"this_calculation": ["VASP, vdW-DF-cx single point, 2 runs (3 atoms): 15 s (4×4×4 k-mesh, spin-polarised, light settings) and 20 s (7×7×7 k-mesh) on 16 vCPUs (AMD EPYC).", "The learned potential PET-OMat, finite-difference Hessian to precondition DFT's relaxation (3 atoms): 10 s on 4 vCPUs (AMD EPYC).", "VASP, vdW-DF-cx relaxation (3 atoms, 4×4×4 k-mesh, 3 steps): 25 s on 16 vCPUs (AMD EPYC).", "VASP, vdW-DF-cx single point with band energies (3 atoms, 5×5×5 k-mesh, bands at 75 k-points): 27 s on 16 vCPUs (AMD EPYC).", "Together these used 24 vCPU-minutes."]}}